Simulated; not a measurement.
{"formula": "TaVC2", "space_group": "R-3m", "property": "plasma frequency and Fermi velocity", "method": {"name": "r²SCAN", "program": "The DFT code and BoltzTraP2 26.3.1", "known_error": "In our tests on 28 metals, its plasma frequencies missed the measured ones by 13% in the median and were mostly too high, most of all in the magnets Fe and FeSn, at 1.7 and 2.6 times the measured."}, "notes": ["BoltzTraP2 interpolated the bands from 1776 irreducible k-points. The sums over the Fermi surface are at 300 K, without spin–orbit coupling. The plasma frequency is Drude's, unscreened. All electrons are taken to have one mean free path λ, which isn't calculated. Correlations that make electrons heavier are left out.", "These are the figures of the magnetic order that is given, and can change much with that order.", "The remaining notes are on the crystal's structure and ground state.", "r²SCAN can give a metal moments that are too large, or that the real one lacks, and can choose the wrong order."], "caution": "The crystal's structure or ground state is in some doubt; see the notes after the results.", "values": {"plasma_frequency_eV": 4.52, "rms_fermi_velocity_1e5_m_per_s": 4.73, "resistivity_times_mean_free_path_1e-16_ohm_m2": 12.1, "lowest_plasma_frequency_eV": 4.48, "highest_plasma_frequency_eV": 4.61, "resistivity_times_mean_free_path_along_best_axis_1e-16_ohm_m2": 11.6, "resistivity_times_mean_free_path_along_worst_axis_1e-16_ohm_m2": 12.4}, "structure": {"cell": {"a": 3.074, "c": 14.85}, "sites": [["Ta", "3a", 0, 0, 0], ["V", "3b", 0, 0, 0.5], ["C", "6c", 0, 0, 0.2466]], "relaxed_in": "r²SCAN", "starting_structure": "a calculated one from the Alexandria database"}, "ground_state": {"method": "r²SCAN", "program": "dft", "energy_above_hull_meV_per_atom": 62, "magnetic_order": "antiferromagnetic"}, "notes_on_the_results": {"notes": ["The plasma frequency is 4.48 eV in the ab plane and 4.61 along c, with a root mean square of 4.52. On their own k-mesh, these sums have 0.35 states per eV and atom at the Fermi level.", "The resistivity times λ is 12.4 × 10⁻¹⁶ Ω m² in the ab plane and 11.6 along c, with a harmonic mean of 12.1.", "The remaining notes are on the crystal's structure and ground state.", "In its magnetic order, a distortion strains the crystal by up to 0.2%, which is averaged out in the structure that is given."]}, "run_times": {"this_property": ["r²SCAN single point with band energies, 6 runs (8 atoms, 2,662 k-points, spin-polarised): from 22 s (bands at 320 k-points) to 28 s (bands at 660 k-points) on 16 vCPUs (AMD EPYC), summing to 2.5 min.", "BoltzTraP2, band interpolation and Boltzmann transport, 3 runs (8 atoms, 12 bands): from 10 s (273 irreducible k-points) to 24 s (1,776 irreducible k-points) on 4 vCPUs (AMD EPYC), summing to 45 s.", "Together these used 44 vCPU-minutes."]}}